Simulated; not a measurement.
{"material": "amorphous Al₅₄Sc₂₈La₁₈ oxide", "family": "amorphous high-κ oxides", "design": {"base": "Al", "second": "Sc", "second_percent": 28, "third": "La", "third_percent": 18, "fourth": null, "fourth_percent": 0, "nitrogen": 0}, "nominal_atomic_percent": {"Al": 21.6, "La": 7.2, "O": 60.0, "Sc": 11.2}, "method": "One cell of this glass, which learned potentials quenched from the melt and DFT then relaxed. One cell's values scatter about the glass's. Springs kept the hot anions from pairing. So fast a quench leaves more disorder than a real glass has, and the composition may really crystallise or unmix. VASP then calculated the cells in r²SCAN+rVV10 at one k-point, without spin. A cell counts as relaxed if no force is over 0.15 eV/Å. A learned potential proposes how the ions follow a strain or a field, and directions in which it slides are pinned. That can leave one cell's modulus a fifth too high. The moduli are Voigt's averages, an upper bound. Neighbours are counted within 1.32 times the cation's usual distance to its three nearest anions, and their means are over the cations. The mean bond length averages each kind of bond's median. The formation energy is from the elements' crystals and molecules, whose runs had their own cutoff and k-meshes, with no correction. The electrons' responses are plain r²SCAN's. The spectrum is of independent electrons on a finer mesh, with the empty bands raised by HSE06's shift. Tauc's line is fitted where α is 30,000 to 200,000 per cm, and no gap is given where it ends well below the cells' lowest transitions. The index is at 633 nm, from ε∞ in a finite field, with that spectrum's dispersion.", "check_against_measurements": {"summary": "Against measurements on dense films and bulk glasses of oxides and oxynitrides, this method's mean error, and its root-mean-square error in a change, were: density 1% low and 5% (45 cases); Young's modulus 18% low and 21% (29 cases); index 1% high and 3% (34 cases); dielectric constant κ 3% low and 37% (76 cases); Tauc gap 13% low and 23% (31 cases, and 1 with no value). Over amorphous materials of all sorts, they were 1% high and 2% for 50 bond lengths, and 1% high and 13% for 53 coordination numbers. No formation energy or thermal conductivity was compared.", "properties": {"density": {"bar": "met", "least_change_taken_as_resolved": "12%"}, "Young's modulus": {"bar": "missed, with an error in a change of 21% (23% among films), against a bar of 11% and 64% for predicting no change", "least_change_taken_as_resolved": "26%"}, "refractive index": {"bar": "missed, with an error in a change of 4.1% among films, against a bar of 3.5% and 19% for predicting no change", "least_change_taken_as_resolved": "7%"}, "dielectric constant κ": {"bar": "missed, with an error in a change of 37% (45% among films), against a bar of 15% and 90% for predicting no change", "least_change_taken_as_resolved": "57%"}, "Tauc gap": {"bar": "missed, with an error in a change of 23%, against a bar of 9% and 39% for predicting no change", "least_change_taken_as_resolved": "26%"}, "mean bond length": {"bar": "missed, with an error in a change of 2.7% among films, against a bar of 2% and 22% for predicting no change", "least_change_taken_as_resolved": "4%"}, "mean coordination number": {"bar": "missed, with an error in a change of 13% (15% among films), against a bar of 10% and 69% for predicting no change", "least_change_taken_as_resolved": "17%"}}}, "atoms_in_the_cell": {"Al": 22, "La": 7, "O": 60, "Sc": 11}, "density_g_per_cm3": 4.118, "youngs_modulus_gpa": 119.103, "mean_coordination": 5.375, "mean_bond_length_angstrom": 2.06, "formation_energy_ev_per_atom": -3.491, "static_dielectric_constant": 14.08, "refractive_index": 1.878, "tauc_gap_ev": 5.876, "bulk_modulus_gpa": 103.881, "shear_modulus_gpa": 45.497, "electronic_dielectric_constant": 3.448, "hse06_gap_between_levels_at_gamma_ev": 5.4, "failures": [], "structure_from_the_learned_potential": {"cubic_cell_side_angstrom": 10.656, "positions_angstrom": {"Al": [[0.103, 5.637, 6.031], [2.225, 5.152, 1.93], [9.026, 4.739, 8.305], [10.577, 7.069, 9.147], [1.794, 0.493, 3.236], [8.351, 9.632, 7.954], [8.754, 3.338, 4.618], [2.238, 10.317, 5.577], [8.145, 7.045, 6.108], [7.832, 10.162, 5.377], [1.33, 7.7, 0.975], [7.079, 5.874, 3.488], [0.707, 8.911, 7.209], [5.577, 1.15, 2.3], [4.804, 4.318, 3.004], [4.313, 6.607, 7.793], [5.812, 2.12, 5.069], [0.817, 2.593, 1.258], [9.159, 9.424, 10.453], [2.842, 8.394, 9.354], [7.339, 3.201, 1.97], [4.755, 10.275, 4.289]], "La": [[3.184, 7.367, 4.426], [2.97, 3.615, 5.471], [10.592, 1.821, 6.604], [5.837, 10.024, 10.201], [9.574, 5.721, 1.301], [3.438, 1.149, 8.118], [2.166, 4.57, 9.106]], "O": [[6.364, 0.386, 5.207], [7.592, 8.698, 6.367], [2.403, 8.871, 0.276], [5.982, 5.493, 10.269], [1.393, 10.554, 7.235], [8.53, 9.572, 3.898], [10.35, 8.194, 0.001], [3.398, 4.607, 0.732], [9.924, 4.122, 5.654], [3.623, 6.749, 9.426], [9.958, 1.767, 1.171], [0.319, 10.222, 2.973], [4.274, 2.919, 9.477], [2.115, 1.773, 2.115], [5.172, 2.289, 6.754], [1.956, 2.86, 7.391], [0.701, 4.245, 1.907], [8.02, 3.658, 0.466], [7.174, 3.777, 8.204], [5.846, 7.405, 7.964], [9.315, 0.094, 9.29], [5.658, 10.076, 2.679], [3.117, 4.565, 3.341], [5.349, 3.868, 4.619], [9.525, 1.841, 4.228], [2.776, 6.838, 1.905], [5.532, 3.224, 1.803], [3.996, 9.582, 8.763], [1.758, 5.615, 5.521], [1.437, 7.894, 8.419], [7.31, 1.573, 2.529], [6.963, 6.085, 5.182], [5.524, 5.871, 2.656], [1.676, 1.232, 4.896], [9.733, 6.933, 5.325], [7.97, 5.923, 7.438], [8.278, 9.91, 1.225], [0.977, 6.161, 10.539], [0.355, 7.33, 2.471], [6.997, 1.624, 9.633], [2.957, 9.905, 3.827], [3.611, 7.712, 6.665], [1.68, 2.657, 10.372], [9.034, 5.975, 9.7], [9.686, 3.091, 8.577], [8.009, 4.29, 3.226], [1.134, 8.813, 5.446], [4.375, 4.995, 7.153], [4.657, 1.493, 3.811], [9.779, 8.451, 7.799], [0.002, 5.623, 7.844], [8.097, 7.017, 2.686], [7.85, 8.696, 9.467], [6.003, 7.967, 0.703], [4.712, 0.977, 0.783], [7.412, 2.874, 5.675], [5.181, 8.572, 4.742], [6.503, 10.379, 7.942], [8.697, 0.337, 6.698], [3.921, 10.525, 6.084]], "Sc": [[10.33, 8.449, 3.908], [8.949, 1.965, 10.063], [7.069, 8.738, 2.33], [6.992, 1.648, 7.539], [6.296, 4.59, 6.529], [6.16, 3.542, 9.907], [7.14, 6.811, 9.33], [3.526, 2.542, 0.658], [4.604, 6.501, 0.692], [5.267, 9.019, 6.775], [9.221, 0.581, 2.691]]}}, "structure_relaxed_by_dft": {"cubic_cell_side_angstrom": 10.68, "positions_angstrom": {"Al": [[0.103, 5.651, 6.052], [2.233, 5.168, 1.917], [9.036, 4.749, 8.323], [10.6, 7.079, 9.17], [1.796, 0.48, 3.242], [8.378, 9.652, 7.975], [8.771, 3.349, 4.632], [2.248, 10.326, 5.587], [8.159, 7.064, 6.131], [7.849, 10.181, 5.394], [1.321, 7.713, 0.984], [7.11, 5.894, 3.502], [0.711, 8.913, 7.225], [5.599, 1.172, 2.312], [4.82, 4.338, 3.025], [4.316, 6.639, 7.804], [5.824, 2.119, 5.088], [0.82, 2.587, 1.262], [9.17, 9.431, 10.483], [2.843, 8.432, 9.393], [7.358, 3.215, 1.971], [4.774, 10.302, 4.292]], "La": [[3.191, 7.379, 4.43], [2.966, 3.619, 5.47], [10.623, 1.826, 6.613], [5.872, 10.068, 10.228], [9.603, 5.731, 1.31], [3.466, 1.154, 8.116], [2.204, 4.577, 9.135]], "O": [[6.382, 0.383, 5.212], [7.612, 8.722, 6.388], [2.36, 8.909, 0.282], [5.989, 5.503, 10.284], [1.397, 10.564, 7.24], [8.547, 9.596, 3.914], [10.349, 8.186, 0.012], [3.422, 4.615, 0.731], [9.934, 4.14, 5.673], [3.642, 6.794, 9.447], [9.984, 1.757, 1.178], [0.316, 10.231, 2.994], [4.272, 2.921, 9.502], [2.116, 1.758, 2.115], [5.187, 2.283, 6.774], [1.96, 2.87, 7.401], [0.711, 4.247, 1.902], [8.038, 3.66, 0.462], [7.152, 3.802, 8.21], [5.867, 7.404, 7.954], [9.315, 0.084, 9.321], [5.675, 10.118, 2.677], [3.133, 4.594, 3.335], [5.346, 3.876, 4.646], [9.548, 1.852, 4.239], [2.788, 6.854, 1.892], [5.547, 3.235, 1.831], [4.011, 9.611, 8.803], [1.759, 5.631, 5.528], [1.442, 7.912, 8.453], [7.339, 1.582, 2.517], [6.979, 6.107, 5.196], [5.556, 5.882, 2.667], [1.687, 1.224, 4.905], [9.752, 6.951, 5.352], [7.99, 5.934, 7.453], [8.287, 9.923, 1.233], [0.983, 6.169, 10.576], [0.368, 7.332, 2.492], [7.015, 1.639, 9.642], [2.97, 9.925, 3.837], [3.62, 7.754, 6.675], [1.677, 2.682, 10.399], [9.049, 5.974, 9.725], [9.634, 3.07, 8.556], [8.023, 4.3, 3.239], [1.134, 8.822, 5.454], [4.366, 5.023, 7.159], [4.677, 1.5, 3.824], [9.802, 8.459, 7.824], [0.001, 5.629, 7.87], [8.127, 7.04, 2.699], [7.865, 8.709, 9.482], [6.021, 7.988, 0.699], [4.756, 1.008, 0.779], [7.421, 2.887, 5.679], [5.216, 8.593, 4.735], [6.522, 10.409, 7.954], [8.722, 0.336, 6.712], [3.938, 10.533, 6.084]], "Sc": [[10.339, 8.46, 3.915], [8.967, 1.96, 10.096], [7.072, 8.758, 2.35], [7.031, 1.663, 7.553], [6.298, 4.617, 6.54], [6.173, 3.55, 9.926], [7.148, 6.826, 9.348], [3.533, 2.544, 0.669], [4.629, 6.512, 0.698], [5.296, 9.039, 6.778], [9.24, 0.581, 2.706]]}}, "run_times": ["melt and quench on the learned potential PET-MAD-S 1.6 (with VASP's single points, to correct its pressure), 6 runs (100 atoms): 4,885 to 7,378 s each on 4 vCPUs (AMD EPYC).", "r²SCAN+rVV10 relaxation in VASP, 6 runs (100 atoms): 449 to 1,501 s each on 16 vCPUs (AMD EPYC).", "r²SCAN response to a field in VASP, 4 runs (100 atoms): 1,866 to 3,289 s each on 16 vCPUs (AMD EPYC, Intel Xeon).", "r²SCAN+rVV10 force constants in VASP, 4 runs (100 atoms): 665 to 1,158 s each on 16 vCPUs (AMD EPYC, Intel Xeon).", "r²SCAN+rVV10 elastic constants in VASP, 6 runs (100 atoms): 1,132 to 1,571 s each on 16 vCPUs (AMD EPYC, Intel Xeon).", "HSE06 levels in VASP, 4 runs (100 atoms): 176 to 340 s each on 16 vCPUs (AMD EPYC, Intel Xeon).", "r²SCAN optical spectrum in VASP, 4 runs (100 atoms): 724 to 946 s each on 16 vCPUs (AMD EPYC, Intel Xeon)."]}